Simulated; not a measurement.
{"formula": "Ba2CdIrO6", "space_group": "Fm-3m", "property": "magnetic ground state among collinear orders", "method": {"name": "r²SCAN", "program": "dft", "known_error": "On insulators without a U in our tests, it told rightly whether a magnet has a net moment or is an antiferromagnet in 124 of 135, missed measured ordered moments by 0.4 μB on average, and gave an order to 9 of 22 that really have none. Its competing phases and elements may have used any of our builds. Put on one zero, their energies agreed within 0.13 meV per atom in nine of ten, but about one magnetic run in fifty ended in another state."}, "notes": ["The moments are spins alone, and a site's is that within a sphere whose radius is about 0.4 of its atom's shortest bond. That holds only a third to three quarters of a 4d or 5d ion's spin.", "The values with spin–orbit coupling rest on a further run, with no atom moved and the spins started along c. All the others leave it out.", "With spin–orbit coupling a gap in r²SCAN is usually too narrow, so it needn't be nearer the real one than the gap without.", "The magnetic orders were compared without spin–orbit coupling, which is strong on Ir, and can change which is lowest."], "caution": "Some of these results are doubtful; see the notes after them.", "values": {"magnetic_order": "antiferromagnetic", "kind_of_order_is_decided_in_this_method": true, "net_moment_μB_per_formula_unit": 0.0, "site_moments_μB": {"Ir": [1.16, -1.16], "O": [0.17, -0.17]}, "with_spin_orbit": {"sizes_of_spin_moments_μB": {"Ir": 1.09, "O": 0.17}}, "without_it_on_the_same_k_points": {"sizes_of_spin_moments_μB": {"Ir": 1.16, "O": 0.17}}, "list_of_orders": [{"order": "the ground state's order (spins opposed in 2/3 of the Ir–Ir pairs at 5.89 Å)", "energy_meV_per_magnetic_atom": -35}, {"order": "spins opposed in half of the Ir–Ir pairs at 5.89 Å", "energy_meV_per_magnetic_atom": -28}, {"order": "parallel spins", "energy_meV_per_magnetic_atom": 0}, {"order": "no moments", "energy_meV_per_magnetic_atom": 636}]}, "structure": {"cell": {"a": 8.332}, "sites": [["Ba", "8c", 0.25, 0.25, 0.25], ["Cd", "4a", 0, 0, 0], ["Ir", "4b", 0.5, 0.5, 0.5], ["O", "24e", 0.2685, 0, 0]], "relaxed_in": "r²SCAN", "starting_structure": "a calculated one from the Alexandria database"}, "ground_state": {"method": "r²SCAN", "program": "dft", "energy_above_hull_meV_per_atom": 0}, "notes_on_the_results": {"notes": ["By their coarse meshes of k-points, the list's energies can be several meV off.", "Spins are opposed in 2/3 of the Ir–Ir pairs at 5.89 Å and in none at 8.33 Å. The spins form alternating (100) layers, 4.2 Å apart.", "This is the lowest state found from four collinear starts. The list's distances and energies, per Ir, are from rougher runs with fewer k-points, on the structure relaxed from parallel spins. With the full k-points, and relaxed only where that promised a gain, this state lies 35 meV per Ir below parallel spins. Relaxing this order promised next to no gain, so its structure is the one to which the parallel start relaxed. In the list, the state at +636 is a metal.", "Without a U, the gap in r²SCAN of a compound with moments on an open d shell can be several times too narrow."]}}